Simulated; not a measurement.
{"formula": "Ba2AgSb", "space_group": "Fm-3m", "property": "point defect", "of": {"defect": "Ba vacancy"}, "method": {"name": "r²SCAN+rVV10 supercell at one k-point, searched from several starting structures in PBEsol, corrected for its size, and set against HSE06's band edges", "program": "VASP 6.6.1, with our DFT code for the band edges and the permittivity, and pydefect 0.10.1 for the correction"}, "notes": ["Charges from +2 to −2 were calculated, in a supercell of 48 atoms whose images lie 11.7 Å apart. There, at one mean-value k-point, away from Γ, VASP relaxed eight defect structures with PBEsol, and then, with r²SCAN+rVV10, the best at each charge that the defect held. A relaxation stops, often at its first step in the second functional, once it is predicted to gain under 4 meV more in the first or 8 meV in the second, and that gain is counted. One that runs out of steps may have up to 50 meV left. The size correction (after Kumagai and Oba) uses a static permittivity of 34."], "caution": "Some of these results are doubtful; see the notes after them.", "values": {"host_band_gap_eV": 0.48, "stable_charges": [-1, -2], "further_charges_may_be_stable": true, "transition_levels": [{"charges": "-1/-2", "above_valence_band_eV": null, "below_conduction_band_eV": null}], "formation_energy_with_fermi_level_at_valence_band_top_eV": {"-1": null, "-2": 2.08}, "formation_energy_with_fermi_level_in_mid_gap_eV": 1.6, "growth_for_these_energies": {"favours_the_defect": "most", "chemical_potentials_from_elements_at_0_K_eV": {"Ba": -0.71}, "in_equilibrium_with": ["the phases into which the crystal would decompose, in its place", "solid BaAg₂ from the Materials Project", "solid BaAg₅ from the Materials Project"]}}, "structure": {"cell": {"a": 8.259}, "sites": [["Ba", "8c", 0.25, 0.25, 0.25], ["Ag", "4a", 0, 0, 0], ["Sb", "4b", 0.5, 0.5, 0.5]], "relaxed_in": "r²SCAN+rVV10", "starting_structure": "a calculated one from the Alexandria database"}, "ground_state": {"method": "r²SCAN+rVV10", "program": "our DFT code", "energy_above_hull_meV_per_atom": 48, "magnetic_order": "none"}, "notes_on_the_results": {"notes": ["Aligned by the mean electrostatic potential, HSE06's valence-band top lies 0.02 eV below r²SCAN+rVV10's, and its conduction-band bottom 0.09 eV above r²SCAN+rVV10's, whose gap is 0.36 eV with the supercell's settings. These values leave out spin–orbit coupling, which hardly changes the ground state's gap. Unless it is said below, a deep level stays put while those edges move, so its depth changes by that edge's shift.", "The level (−1/−2) isn't settled: at a charge of −1, its hole might trap itself in so polar a crystal, and no distortion that would trap it was calculated. It isn't known whether the defect can turn positive.", "At a charge of −2, its 4 nearest Ag (at first 3.58 Å away) move about 0.2 Å outwards, its 4 nearest Sb (at first 3.58 Å away) move about 0.1 Å outwards, and its 6 nearest Ba (at first 4.13 Å away) move about 0.3 Å inwards.", "These energies put the crystal 48 meV per atom above its competing phases of other formulas, so it is taken as level with them, which narrows the chemical potentials' range or fixes them.", "These further numbers aren't settled. With a calculated band mass of 0.22 free-electron masses, a hydrogen-like model would bind the hole at a charge of −1 by roughly 0.01 eV.", "Whether a charge more positive than −1 is stable isn't known, since that turns on an energy that this method can't give.", "These numbers aren't settled, and are only for information. With the Fermi level at the valence-band top, the formation energy came out at 2.06 eV or less at a charge of 0 and 2.07 eV or less at −1. A bound isn't a run's energy, but that of the next charge with a weakly bound carrier added.", "The remaining notes are on the crystal's structure and ground state.", "In r²SCAN+rVV10, a gap as narrow as this crystal's is often half the real one, or less."], "on_the_method": {"known_error": "This sort of defect wasn't checked systematically, but donors' levels deeper than 0.1 eV were 0.4 eV from measured ones on average, and anion vacancies' 0.6 eV; formation energies were 0.5 eV off for Schottky and Frenkel pairs, nearly all in halides, and a like calculation of neutral oxygen vacancies was 0.8 eV off."}}, "run_times": {"this_property": ["Our DFT code, r²SCAN single point, 2 runs (4 atoms): 5 s (4×4×4 k-mesh) and 6 s (7×7×7 k-mesh) on 4 vCPUs (AMD EPYC).", "Our DFT code, r²SCAN single point with band energies, 4 runs (4 atoms, 6×6×6 k-mesh): from 5 s (bands at 7 k-points) to 8 s (bands at 49 k-points) on 4 vCPUs (AMD EPYC), summing to 26 s.", "Our DFT code, HSE06 single point with band energies (4 atoms, 5×5×5 k-mesh, bands at 5 k-points): 57 s on 16 vCPUs (AMD EPYC).", "Our DFT code, r²SCAN single point with band energies (4 atoms, 5×5×5 k-mesh, bands at 4 k-points): 5 s on 4 vCPUs (Intel Xeon).", "Our DFT code, r²SCAN DFPT Γ-point phonons, permittivity and Born charges with their ground state (4 atoms, 6×6×6 k-mesh, 9×9×9 k-mesh for the density and further k-points of its own for the field's response): 98 s on 4 vCPUs (Intel Xeon).", "pydefect, finite-size charge corrections, 7 runs: 2 to 3 s each on 4 vCPUs, summing to 15 s.", "Its runs, timed or not, include those on the perfect crystal, and any on an element, but not those behind its hull of competing phases."]}}